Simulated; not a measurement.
{"formula": "Y2Rh3CuGa4", "space_group": "P-4m2", "property": "optical response and colour of a metal", "method": {"name": "r²SCAN", "program": "dft", "known_error": "In our tests on 21 metals, its reflectance near 633 nm missed the measured one by 4 percentage points in the median, but by 19 to 28 in copper, TiN and AuAl₂, and in an earlier test by 38 in VN."}, "notes": ["The spectrum is that of independent particles, without local fields or spin–orbit coupling. The free electrons' damping isn't calculated, but taken as 0.1 eV. The transitions between bands are smeared by 0.1 eV, and their lifetimes, which would smooth peaks and dips, are left out.", "A reflectance is a flat surface's at normal incidence, and the colour is that of its mirror reflection in daylight. They and ε are means over polarisations. The film is free-standing and has that mean ε, and the sunlight is AM1.5G. The sphere is far smaller than the wavelength, and a value for a range is a mean over photon energy. The dip is the lowest clear local minimum from 390 to 750 nm, and its place is only rough.", "The lowest plasmon is taken as the first energy at which ε₁ rises through zero with an ε₂ under 2, or under 5 if that zero is sharp. The strongest peak of energy loss can lie far higher. Over 8 eV ε₁ often grazes zero, so the plasmon can be many eV wide, and another zero could have counted. Its energy hasn't been tested against measurement."], "values": {"unscreened_plasma_energy_of_free_electrons_eV": 4.35, "least_unscreened_plasma_energy_over_polarisations_eV": 3.06, "polarisation_of_plasmon_and_onset": "across c", "lowest_plasmon_eV": 14.47, "interband_onset_eV": null, "reflectance_percent": {"450 nm": 53, "550 nm": 49, "633 nm": 60, "650 nm": 62}, "permittivity_at_633_nm": {"ε1": -7.1, "ε2": 12}, "dip_in_reflectance": {"wavelength_nm": 520, "reflectance_percent": 48}, "interband_ε2": {"0.5 eV": 86, "0.75 eV": 57, "1 eV": 34, "1.25 eV": 30, "1.5 eV": 20, "2 eV": 12, "3 eV": 11, "5 eV": 6.8}, "plasmonic_quality_−ε1/ε2_at_633_nm": 0.57, "colour_CIELAB": {"L*": 77, "a*": 8, "b*": -1, "C*": 8}, "sunlight_absorbed_by_an_opaque_piece_percent": 36, "daylight_through_a_10_nm_film_percent": 35, "width_of_hyperbolic_range_eV": 0.0, "absorption_of_a_small_sphere_in_water_um2_per_um3": {"400 to 700 nm": 21, "700 to 1350 nm": 4.8}, "mean_interband_ε2_from_800_to_2500_nm": 42}, "structure": {"cell": {"a": 3.991, "c": 10.96}, "sites": [["Y", "2g", 0, 0.5, 0.2562], ["Rh", "1a", 0, 0, 0], ["Rh", "2g", 0, 0.5, 0.6405], ["Cu", "1b", 0.5, 0.5, 0], ["Ga", "1c", 0.5, 0.5, 0.5], ["Ga", "1d", 0, 0, 0.5], ["Ga", "2g", 0, 0.5, 0.8678]], "relaxed_in": "r²SCAN", "starting_structure": "a calculated one from the Alexandria database"}, "ground_state": {"method": "r²SCAN", "program": "dft", "energy_above_hull_meV_per_atom": 62, "magnetic_order": "none"}, "notes_on_the_results": {"notes": ["The free electrons' plasma energy is 4.35 eV (4.9 across c and 3.1 along c). The plasmon is given for light polarised across c, where the crystal conducts best. That polarisation's ε₁ first rises through zero at 4.06 eV, but with an ε₂ of 6.0 that is too damped to count as a plasmon. The lowest zero that is sharp, or has little loss, is the plasmon at 14.47 eV.", "Up to 8 eV, the mean ε₂ of the transitions between bands has a local peak of 14 at 2.6 eV. For light polarised across c, the ε₂ of the transitions between bands is already over 1 at 0.3 eV, the lowest energy that is looked at, so no onset is given. A clear window, in which it stays under 1 just above the plasmon, is looked for only where the plasmon lies under 5 eV.", "The absorption of a small sphere of it in water has no strong, clear peak between 0.5 and 5 eV, but rises to 65 μm² per μm³ by 5 eV. The sphere's plasmon needs ε₁ near −3.5 and a small ε₂.", "From 4.17 eV to 5.04 eV, ε₁ is negative for one polarisation and positive for another, and that is the widest of several such stretches. But to count as hyperbolic it has to be larger in size than ε₂ in both, and no such range is 0.05 eV wide. Within that stretch it comes nearest at 4.28 eV, where ε is 0.76 + 6.5i across c and −1.2 + 9.9i along c."]}, "run_times": {"this_property": ["r²SCAN single point with independent-particle optics (10 atoms, 324 k-points, 162-point k-mesh for the optics, 154 bands, k·p interpolation between the k-points): 59 s on 4 vCPUs (AMD EPYC)."]}}